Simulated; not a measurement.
{"formula": "LaGaP", "space_group": "C2/m", "property": "orbital make-up of the electronic states", "method": {"name": "r²SCAN+rVV10, with Löwdin's projections of the states", "program": "our DFT code", "known_error": "In our tests on 61 crystals, our DFT code and VASP agreed within 0.05 eV on a centre and 1 point on a share nine times in ten, but another choice of orbitals often changes a share by 10 to 60% of itself, and typically moves a centre by 0.1 eV, or by 0.3 for an early metal's d and 0.7 for a metal's p."}, "notes": ["Our DFT code projects the states on free atoms' orbitals, made orthogonal by Löwdin's method, and our own script averages over energy, so counts and shares are approximate.", "A shell's centre is the mean energy of the middle 80% of its filled states, over all its element's atoms, and its marks are the means around their 10% and 90% points. Its count includes its share of the bonds, so a formally empty shell has one too.", "Energies are from the Fermi level, and states are counted down to −12 eV, or −17 for La 5d, Ga 4s, Ga 4p and P 3p. A shell may have gaps between its marks, so its centre is a mean and needn't be a level. Weight in a distant band can pull a mark far out, and the centre too.", "Densities of states are of both spins, and are converged to about 5%, except beside narrow peaks and in dips. Those at the Fermi level are averaged over about 0.1 eV, so beside a steep edge they take in its tail.", "The rest of the states lies in shells that aren't named, such as most elements' outer s, or in no orbital, as between the atoms. Most metals' empty p shells aren't projected on, so their neighbours' counts and shares take in part of that weight.", "The d shell of La is wide enough to take in part of the neighbours' states, so its weight in the filled states and at the Fermi level can be too high.", "The f shell of La is empty in the free atom, so its count is mixed in from other states, and its weight in the filled states and at the Fermi level depends much on the projection."], "structure": {"cell": {"a": 5.973, "b": 5.957, "c": 8.38, "beta": 94.31}, "sites": [["La", "4i", 0.2296, 0, 0.3135], ["Ga", "4i", 0.2818, 0, 0.9485], ["P", "4i", 0.2696, 0, 0.6663]], "relaxed_in": "r²SCAN+rVV10", "starting_structure": "a calculated one from the Alexandria database"}, "values": {"filled_shells": {"La 5d": {"electrons_per_atom": 2.0, "centre_eV": null, "lower_mark_eV": null, "upper_mark_eV": -0.8}, "La 4f": {"electrons_per_atom": 0.2, "centre_eV": -1.97, "lower_mark_eV": -5.4, "upper_mark_eV": -0.4}, "Ga 4s": {"electrons_per_atom": 1.2, "centre_eV": -5.82, "lower_mark_eV": -9.7, "upper_mark_eV": -1.6}, "Ga 4p": {"electrons_per_atom": 1.8, "centre_eV": null, "lower_mark_eV": null, "upper_mark_eV": -0.7}, "P 3p": {"electrons_per_atom": 3.7, "centre_eV": -2.81, "lower_mark_eV": -4.9, "upper_mark_eV": -1.7}}, "states_at_the_fermi_level_per_eV_per_atom": 0.26, "mean_states_per_eV_per_atom_in_ranges_from_the_fermi_level": {"−1.5 to 0 eV": 0.25, "−0.3 to 0 eV": 0.26, "0 to 0.3 eV": 0.28, "0 to 1.5 eV": 0.51}, "shares_at_the_fermi_level_percent": {"La 5d": 39, "Ga 4p": 35, "P 3p": 8, "La 4f": 8, "Ga 4s": 7, "the rest": 4}, "states_at_the_fermi_level_per_eV_per_atom_of_its_element": {"La 5d": 0.3, "La 4f": 0.062, "Ga 4s": 0.055, "Ga 4p": 0.27, "P 3p": 0.065}}, "ground_state": {"method": "r²SCAN+rVV10", "program": "our DFT code", "energy_above_hull_meV_per_atom": 92, "magnetic_order": "none"}, "notes_on_the_results": {"notes": ["Part of La 5d lies far down, among the s bands, which pull its lower mark down to −8.8 eV, and can pull its centre too, which comes out at −3.12 eV, so neither is given as a value.", "Part of Ga 4p lies far down, among the s bands, which pull its lower mark down to −8.4 eV, and can pull its centre too, which comes out at −3.05 eV, so neither is given as a value.", "Within 1.5 eV of the Fermi level the density of states, per eV and atom and averaged over about 0.1 eV, is highest (0.80) at the upper end of that range. Within 1.5 eV of the Fermi level it is lowest (0.22) at −1.20 eV."]}, "run_times": {"this_property": ["Our DFT code, r²SCAN+rVV10 single point with density of states (6 atoms, 405 k-points, 2,048-point k-mesh for the density of states): 24 s on 16 vCPUs (AMD EPYC)."]}}